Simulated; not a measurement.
{"formula": "La8Zn2Si", "space_group": "C2/m", "property": "orbital make-up of the electronic states", "method": {"name": "r²SCAN, with Löwdin's projections of the states", "program": "our DFT code", "known_error": "In our tests on 61 crystals, our DFT code and VASP agreed within 0.05 eV on a centre and 1 point on a share nine times in ten, but another choice of orbitals often changes a share by 10 to 60% of itself, and typically moves a centre by 0.1 eV, or by 0.3 for an early metal's d and 0.7 for a metal's p."}, "notes": ["Our DFT code projects the states on free atoms' orbitals, made orthogonal by Löwdin's method, and our own script averages over energy, so counts and shares are approximate.", "A shell's centre is the mean energy of the middle 80% of its filled states, over all its element's atoms, and its marks are the means around their 10% and 90% points. Its count includes its share of the bonds, so a formally empty shell has one too.", "In our tests against measurement (in arXiv:1505.05245 and arXiv:2007.11150), r²SCAN put the d states of Zn and Cd 1.6 to 3.2 eV too high.", "Energies are from the Fermi level, and states are counted down to −12 eV, or −17 for La 5d, Zn 3d and Si 3p. A shell may have gaps between its marks, so its centre is a mean and needn't be a level. Weight in a distant band can pull a mark far out, and the centre too.", "Densities of states are of both spins, and are converged to about 5%, except beside narrow peaks and in dips. Those at the Fermi level are averaged over about 0.1 eV, so beside a steep edge they take in its tail.", "The rest of the states lies in shells that aren't named, such as most elements' outer s, or in no orbital, as between the atoms. Most metals' empty p shells aren't projected on, so their neighbours' counts and shares take in part of that weight.", "The d shell of La is wide enough to take in part of the neighbours' states, so its weight in the filled states and at the Fermi level can be too high.", "The f shell of La is empty in the free atom, so its count is mixed in from other states, and its weight in the filled states and at the Fermi level depends much on the projection."], "values": {"filled_shells": {"La 5d": {"electrons_per_atom": 2.4, "centre_eV": -1.23, "lower_mark_eV": -3.6, "upper_mark_eV": -0.2}, "La 4f": {"electrons_per_atom": 0.1, "centre_eV": -0.83, "lower_mark_eV": -2.8, "upper_mark_eV": -0.1}, "Zn 3d": {"electrons_per_atom": 9.9, "centre_eV": -7.08, "lower_mark_eV": -7.1, "upper_mark_eV": -7.0}, "Si 3p": {"electrons_per_atom": 2.8, "centre_eV": -2.1, "lower_mark_eV": -2.6, "upper_mark_eV": -0.8}}, "states_at_the_fermi_level_per_eV_per_atom": 0.97, "mean_states_per_eV_per_atom_in_ranges_from_the_fermi_level": {"−1.5 to 0 eV": 1.05, "−0.3 to 0 eV": 0.99, "0 to 0.3 eV": 1.02, "0 to 1.5 eV": 1.52}, "shares_at_the_fermi_level_percent": {"La 5d": 74, "La 4f": 9, "Si 3p": 2, "the rest": 14}, "states_at_the_fermi_level_per_eV_per_atom_of_its_element": {"La 5d": 0.99, "La 4f": 0.12, "Zn 3d": 0.016, "Si 3p": 0.26}}, "structure": {"cell": {"a": 19.139, "b": 5.218, "c": 7.293, "beta": 112.1}, "sites": [["La", "4i", 0.0881, 0, 0.4603], ["La", "4i", 0.1681, 0, 0.9947], ["La", "4i", 0.3002, 0, 0.6685], ["La", "4i", 0.4853, 0, 0.2208], ["Zn", "4i", 0.332, 0, 0.2874], ["Si", "2a", 0, 0, 0]], "relaxed_in": "r²SCAN", "starting_structure": "a calculated one from the Alexandria database"}, "ground_state": {"method": "r²SCAN", "program": "our DFT code", "energy_above_hull_meV_per_atom": 50, "magnetic_order": "none"}, "notes_on_the_results": {"notes": ["Within 1.5 eV of the Fermi level the density of states, per eV and atom and averaged over about 0.1 eV, is highest (2.44) at the upper end of that range. Within 1.5 eV of the Fermi level it is lowest (0.88) at −0.50 eV."]}, "run_times": {"this_property": ["Our DFT code, r²SCAN single point with density of states (11 atoms, 294 k-points, 1,690-point k-mesh for the density of states): 1.7 min on 16 vCPUs (AMD EPYC)."]}}